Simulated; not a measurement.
{"material": "amorphous SiO₂/largely crystalline HfO₂ with an oxide layer of 50% Ga and 50% In, at 10.9×10¹⁴ cations/cm²", "family": "thinner and thicker dipole layers between amorphous silica and largely crystalline hafnia", "design": {"dopant": "In", "codopant": "Ga", "share": 50, "cations": 12}, "added_cations_1e14_per_cm2": {"Ga": 5.44, "In": 5.44}, "method": "Learned potentials made this structure. NEP89 quenched the two films, and PET-MAD relaxed them, and then, with every mass set to 25 u, melted the middle of the stack at 5000 K, held it at 3200 K for 4.5 ps, cooled it to 1400 K in 9 ps and then to 100 K, and relaxed it. r²SCAN at 500 eV (PAW, Γ point, dipole correction) then relaxed it for up to 12 steps, towards 0.12 eV/Å. Atoms tagged 0 stayed where the potentials put them, and those tagged 2 moved as one body. The undoped stacks' and crystalline oxides' values were calculated beforehand in the DFT code, with the same PAW files. A threshold shift is the vacuum step of a blank, which is the same stack with a layer of HfO₂, less this stack's. The blank's layer has as many cations as this one. What HSE06 adds to the blank is taken from a blank with eight. No cell was tested for whether bonds still join the silica to the hafnia.", "check_against_measurements": "At this dose the method failed its check. With La, Al and Y, mean shifts from the blank were 0.37 V off, where predicting no shift gives 0.29, though the three came out in the measured order. From the stack with no layer, which wasn't the check's zero, they were 0.20 V off. The measured values were interpolated or scaled from other doses, and the other elements and quantities are unchecked at this one. No measured shift was compared for Ga. No measured shift was compared for In.", "limits": "There is no silicon channel, gate metal or fixed charge, and the layer was put at the interface by hand. The potentials have no explicit long-range electrostatics. PET-MAD's energies favour large dipoles more than r²SCAN's do, so it probably exaggerates differences between layers. The slab's free faces can set its gap. The melt's height is fixed by an assumed volume for each oxide, which the added thickness mostly repeats.", "note": "This is one small glass. Its step scatters from glass to glass by 0.6 to 1.2 V, depending on the layer, so only the mean of many is a prediction. A state's shares are as the DFT code divides it among the atoms, and another division would give other shares.", "zero_of_the_shifts": "The blank only adds HfO₂ to HfO₂, which should shift nothing, yet its vacuum step lies 0.41 ± 0.05 V from that of the stack with no layer, for an unknown cause. So the zero of these shifts is unsure by about that much, and those from the blank were mostly more negative than the measured ones. This layer's mean shift is negative from the blank and positive from the stack with no layer, so the calculation doesn't show which way it moves a threshold.", "threshold_shift_of_all_cells_V": {"mean": -0.045, "standard_error": 0.074, "cells": 126, "mean_from_the_stack_with_no_layer": 0.359}, "r2SCAN": {"vacuum_step_hafnia_less_silica_eV": -1.837, "slab_gap_eV": 3.031, "highest_filled_state_shares": {"O": 0.95, "Si": 0.03, "Hf": 0.0, "In": 0.0, "Ga": 0.01}, "lowest_empty_state_shares": {"O": 0.54, "Si": 0.02, "Hf": 0.06, "In": 0.33, "Ga": 0.05}, "threshold_shift_V": 0.288, "largest_force_left_eV_per_angstrom": 0.046, "dopants": {"Ga": {"effective_coordination_number": 4.19, "oxygen_bond_angstrom": 1.875, "share_of_its_oxygens_on_Si": 0.26, "share_of_its_oxygens_on_Hf": 0.65}, "In": {"effective_coordination_number": 4.77, "oxygen_bond_angstrom": 2.12, "share_of_its_oxygens_on_Si": 0.3, "share_of_its_oxygens_on_Hf": 0.61}}, "Si_O_Si_bridges": 42, "oxygens_on_one_Si": 12, "O_O_bonds": 0}, "structure_from_the_learned_potentials": {"cell_angstrom": [10.5, 10.5, 30.0], "elements": "O Si O Si O O O Si O O Si Si O O Si Si O Si O Si O O O O O O Si O O Si Si O Si O O O O O O O O O Si O Si Si Si Si O O O O O O O O Si Si O O O O Si Si O O Si O O O O Si O O Hf O Hf O O O O O O O Hf Hf O Hf O O O O O O O O O O O Hf O Hf O O O Hf Hf O Hf O Hf O O O O Hf O O O O O Hf Hf Hf O Hf O Hf O O O O O Hf Hf O Hf Hf Hf O Hf O Hf O In O O O O O In In Ga O Ga In O O O O Ga In O O In Ga O O Ga O O O Ga O", "tags": "100110101110011100010110001110011100100000011001011110001000101100111110121121111111111222122111222222212111222122212121222111112221211222211122111111111111111111111111111111", "positions_angstrom": [[5.498, 1.812, 12.608], [8.084, 5.656, 6.601], [2.458, 1.23, 7.797], [1.208, 10.494, 14.758], [4.008, 6.066, 9.916], [4.621, 7.228, 5.506], [2.359, 3.135, 9.832], [8.967, 0.831, 7.185], [4.052, 6.895, 12.364], [5.711, 8.063, 10.418], [2.911, 3.499, 11.282], [7.81, 8.662, 6.803], [7.625, 8.585, 8.436], [8.557, 7.468, 10.424], [3.064, 6.32, 11.216], [6.528, 9.13, 9.552], [8.011, 5.58, 8.23], [2.859, 3.557, 5.768], [8.404, 7.239, 6.274], [8.611, 8.852, 11.269], [5.014, 1.647, 7.244], [7.447, 8.886, 15.548], [2.363, 2.341, 12.272], [6.356, 9.006, 6.171], [0.539, 3.223, 7.966], [4.599, 8.04, 7.97], [5.794, 2.709, 11.274], [8.864, 5.038, 10.64], [9.973, 9.625, 10.971], [5.016, 5.669, 5.92], [3.93, 6.607, 8.396], [6.285, 3.702, 14.442], [1.24, 7.397, 9.216], [2.373, 4.944, 11.763], [9.648, 1.973, 6.237], [4.716, 5.544, 7.498], [1.066, 0.884, 10.507], [10.43, 6.488, 8.954], [6.643, 5.344, 5.836], [5.637, 10.237, 8.759], [2.336, 6.854, 8.153], [2.965, 3.714, 7.38], [6.07, 1.26, 8.391], [6.962, 6.084, 12.402], [5.496, 2.317, 14.183], [10.417, 3.417, 6.447], [4.815, 8.59, 6.44], [1.067, 1.362, 12.068], [9.85, 0.458, 8.48], [8.371, 8.565, 12.822], [10.279, 2.26, 12.521], [4.495, 3.661, 11.221], [1.838, 7.254, 10.727], [3.967, 4.629, 5.173], [7.546, 1.38, 7.744], [0.984, 8.976, 9.045], [9.864, 3.294, 13.715], [3.644, 0.997, 6.655], [3.87, 9.921, 6.225], [9.304, 4.615, 6.216], [10.034, 6.526, 15.509], [1.226, 3.705, 5.464], [8.925, 6.172, 9.501], [7.916, 4.871, 11.96], [8.76, 9.914, 6.398], [3.258, 1.998, 5.408], [0.208, 10.255, 9.674], [6.242, 1.129, 14.976], [5.942, 2.052, 9.801], [8.958, 4.514, 13.177], [7.111, 3.532, 11.587], [2.073, 2.758, 8.332], [3.046, 5.239, 18.948], [3.192, 9.018, 23.005], [6.217, 7.864, 16.849], [4.754, 5.035, 20.942], [1.44, 7.904, 23.29], [1.156, 7.676, 21.054], [10.015, 7.416, 18.868], [8.435, 2.422, 21.144], [3.263, 8.159, 20.001], [9.889, 2.18, 18.96], [2.727, 10.364, 18.512], [6.701, 5.05, 19.317], [3.2, 1.036, 20.494], [3.547, 6.197, 17.199], [4.913, 2.326, 21.175], [10.191, 10.491, 24.393], [8.439, 4.089, 24.819], [4.938, 4.088, 24.827], [8.578, 7.724, 21.143], [8.442, 1.283, 24.768], [1.442, 9.343, 24.817], [5.397, 7.52, 21.12], [1.274, 3.408, 17.225], [7.474, 6.308, 16.689], [10.19, 9.019, 23.004], [8.439, 9.341, 24.819], [4.94, 6.531, 24.77], [3.192, 5.238, 24.395], [10.187, 1.241, 22.809], [3.192, 10.488, 24.396], [1.437, 6.532, 24.762], [1.534, 10.372, 20.771], [1.436, 1.284, 24.766], [10.236, 0.996, 20.609], [10.146, 6.215, 20.736], [10.071, 4.855, 19.1], [6.69, 10.489, 24.396], [3.193, 3.769, 23.004], [8.438, 2.653, 23.293], [10.226, 10.0, 19.109], [6.686, 3.77, 23.006], [3.192, 1.242, 22.813], [4.941, 9.34, 24.823], [2.283, 3.233, 15.467], [6.685, 6.492, 22.814], [8.401, 5.145, 21.073], [6.688, 9.02, 23.003], [1.351, 2.341, 21.026], [10.19, 6.491, 22.809], [8.439, 7.904, 23.293], [6.689, 5.238, 24.397], [8.614, 8.856, 19.551], [4.707, 6.974, 15.691], [3.117, 6.286, 20.754], [2.334, 7.912, 17.453], [1.475, 8.849, 19.304], [1.443, 4.09, 24.819], [3.191, 6.492, 22.812], [4.944, 1.282, 24.772], [3.3, 2.542, 19.182], [8.441, 6.53, 24.763], [8.305, 3.738, 19.554], [4.92, 3.828, 19.315], [10.191, 3.767, 23.004], [4.94, 7.902, 23.294], [1.442, 2.653, 23.292], [10.191, 5.238, 24.392], [5.033, 10.398, 20.252], [6.598, 1.175, 20.722], [8.271, 10.472, 20.676], [4.939, 2.652, 23.296], [6.689, 1.244, 22.812], [6.688, 4.387, 16.268], [0.787, 4.059, 14.238], [5.005, 9.532, 16.429], [4.927, 7.258, 18.296], [2.463, 5.299, 15.7], [1.247, 1.467, 15.489], [3.51, 7.95, 14.141], [9.232, 8.295, 14.624], [1.054, 5.934, 14.626], [1.416, 5.154, 20.93], [6.538, 5.944, 20.994], [1.449, 3.692, 19.327], [7.468, 9.858, 10.678], [2.621, 9.741, 15.186], [1.249, 0.15, 13.135], [6.593, 2.472, 19.175], [5.084, 8.595, 19.671], [9.415, 5.899, 17.368], [3.969, 2.551, 14.774], [1.59, 7.369, 13.749], [9.966, 2.368, 16.849], [6.056, 9.889, 14.794], [6.868, 8.794, 18.644], [5.339, 8.811, 13.477], [5.853, 7.497, 12.139], [9.207, 2.573, 14.986], [4.874, 4.439, 17.32], [10.416, 9.762, 15.334], [3.24, 9.554, 16.945], [8.438, 3.872, 17.351]]}, "structure_after_r2SCAN": {"cell_angstrom": [10.5, 10.5, 30.0], "elements": "O Si O Si O O O Si O O Si Si O O Si Si O Si O Si O O O O O O Si O O Si Si O Si O O O O O O O O O Si O Si Si Si Si O O O O O O O O Si Si O O O O Si Si O O Si O O O O Si O O Hf O Hf O O O O O O O Hf Hf O Hf O O O O O O O O O O O Hf O Hf O O O Hf Hf O Hf O Hf O O O O Hf O O O O O Hf Hf Hf O Hf O Hf O O O O O Hf Hf O Hf Hf Hf O Hf O Hf O In O O O O O In In Ga O Ga In O O O O Ga In O O In Ga O O Ga O O O Ga O", "tags": "100110101110011100010110001110011100100000011001011110001000101100111110121121111111111222122111222222212111222122212121222111112221211222211122111111111111111111111111111111", "positions_angstrom": [[5.572, 1.532, 12.473], [8.084, 5.656, 6.601], [2.458, 1.23, 7.797], [1.307, 10.152, 14.615], [3.972, 5.962, 9.878], [4.621, 7.228, 5.506], [2.429, 3.056, 9.836], [8.967, 0.831, 7.185], [4.097, 6.702, 12.288], [5.712, 7.96, 10.349], [2.916, 3.401, 11.311], [7.81, 8.662, 6.803], [7.625, 8.585, 8.436], [8.561, 7.432, 10.421], [3.031, 6.213, 11.176], [6.506, 9.098, 9.541], [8.011, 5.58, 8.23], [2.859, 3.557, 5.768], [8.404, 7.239, 6.274], [8.607, 8.819, 11.265], [5.014, 1.647, 7.244], [7.591, 8.522, 15.51], [2.356, 2.232, 12.292], [6.356, 9.006, 6.171], [0.539, 3.223, 7.966], [4.599, 8.04, 7.97], [5.799, 2.605, 11.27], [8.905, 4.977, 10.608], [9.924, 9.659, 10.933], [5.016, 5.669, 5.92], [3.93, 6.607, 8.396], [6.278, 3.37, 14.286], [1.239, 7.394, 9.209], [2.323, 4.847, 11.732], [9.648, 1.973, 6.237], [4.716, 5.544, 7.498], [1.168, 0.791, 10.44], [10.43, 6.488, 8.954], [6.643, 5.344, 5.836], [5.637, 10.237, 8.759], [2.336, 6.854, 8.153], [2.965, 3.714, 7.38], [6.07, 1.26, 8.391], [7.032, 5.957, 12.376], [5.549, 1.95, 14.065], [10.417, 3.417, 6.447], [4.815, 8.59, 6.44], [1.12, 1.184, 12.011], [9.85, 0.458, 8.48], [8.446, 8.499, 12.819], [10.272, 2.008, 12.389], [4.501, 3.567, 11.39], [1.842, 7.207, 10.717], [3.967, 4.629, 5.173], [7.546, 1.38, 7.744], [0.984, 8.976, 9.045], [9.859, 3.028, 13.589], [3.644, 0.997, 6.655], [3.87, 9.921, 6.225], [9.304, 4.615, 6.216], [10.161, 6.168, 15.397], [1.226, 3.705, 5.464], [8.935, 6.143, 9.497], [7.957, 4.731, 11.911], [8.76, 9.914, 6.398], [3.258, 1.998, 5.408], [0.204, 10.241, 9.647], [6.345, 0.802, 14.874], [5.877, 2.081, 9.753], [8.997, 4.305, 13.106], [7.138, 3.409, 11.532], [2.073, 2.758, 8.332], [3.078, 4.735, 18.714], [3.283, 8.368, 22.785], [6.328, 7.376, 16.652], [4.827, 4.397, 20.696], [1.53, 7.253, 23.07], [1.259, 7.055, 20.843], [10.138, 6.822, 18.678], [8.528, 1.79, 20.922], [3.358, 7.577, 19.789], [9.967, 1.584, 18.723], [2.796, 9.862, 18.389], [6.798, 4.45, 19.094], [3.269, 0.434, 20.257], [3.653, 5.711, 17.017], [5.009, 1.693, 20.954], [10.281, 9.84, 24.173], [8.53, 3.438, 24.599], [5.029, 3.437, 24.607], [8.666, 7.092, 20.925], [8.532, 0.632, 24.548], [1.533, 8.692, 24.597], [5.448, 6.864, 20.919], [1.323, 3.046, 17.011], [7.585, 5.822, 16.5], [10.28, 8.368, 22.784], [8.53, 8.69, 24.599], [5.03, 5.881, 24.55], [3.282, 4.588, 24.175], [10.278, 0.591, 22.588], [3.283, 9.837, 24.176], [1.528, 5.882, 24.542], [1.61, 9.758, 20.6], [1.527, 0.633, 24.546], [10.315, 0.392, 20.382], [10.244, 5.592, 20.529], [10.157, 4.259, 18.918], [6.781, 9.838, 24.175], [3.283, 3.118, 22.784], [8.529, 2.002, 23.073], [10.315, 9.404, 18.913], [6.777, 3.119, 22.786], [3.282, 0.591, 22.593], [5.031, 8.689, 24.602], [2.347, 2.874, 15.26], [6.775, 5.842, 22.593], [8.49, 4.512, 20.871], [6.778, 8.37, 22.783], [1.441, 1.726, 20.788], [10.28, 5.84, 22.589], [8.529, 7.253, 23.073], [6.779, 4.587, 24.177], [8.71, 8.247, 19.354], [4.812, 6.534, 15.515], [3.217, 5.691, 20.534], [2.467, 7.46, 17.243], [1.562, 8.263, 19.127], [1.534, 3.44, 24.599], [3.282, 5.841, 22.592], [5.034, 0.632, 24.552], [3.384, 1.981, 18.962], [8.532, 5.879, 24.543], [8.4, 3.131, 19.345], [5.031, 3.206, 19.077], [10.282, 3.116, 22.784], [5.031, 7.251, 23.074], [1.532, 2.002, 23.072], [10.282, 4.588, 24.172], [5.125, 9.78, 20.053], [6.687, 0.551, 20.499], [8.361, 9.842, 20.485], [5.03, 2.001, 23.076], [6.779, 0.593, 22.592], [6.786, 3.902, 16.13], [0.793, 3.74, 14.112], [5.118, 9.096, 16.328], [5.067, 6.686, 18.104], [2.587, 4.908, 15.455], [1.296, 1.114, 15.359], [3.603, 7.637, 14.096], [9.352, 7.93, 14.525], [1.147, 5.592, 14.449], [1.52, 4.544, 20.746], [6.62, 5.301, 20.781], [1.551, 3.129, 19.116], [7.409, 9.786, 10.723], [2.727, 9.426, 15.06], [1.357, -0.079, 13.009], [6.685, 1.867, 18.954], [5.187, 7.988, 19.488], [9.521, 5.343, 17.175], [4.023, 2.091, 14.664], [1.662, 7.087, 13.66], [10.067, 1.872, 16.626], [6.216, 9.552, 14.75], [6.958, 8.236, 18.485], [5.431, 8.541, 13.438], [5.886, 7.324, 12.039], [9.212, 2.246, 14.819], [4.929, 3.913, 17.123], [10.525, 9.422, 15.206], [3.349, 9.129, 16.81], [8.52, 3.351, 17.183]]}, "run_times": ["melt and quench of 2 cells with the learned potential PET-MAD, 64 runs (174 atoms): 2,272 to 5,808 s each on 4 vCPUs (AMD EPYC, Intel Xeon).", "r²SCAN relaxation, 127 runs (174 atoms): 98 to 1,355 s each on 16 vCPUs (AMD EPYC, Intel Xeon).", "HSE06 single point, 4 runs (174 atoms): 565 to 763 s each on 16 vCPUs (AMD EPYC)."]}